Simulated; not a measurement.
{"subject": "2H-WSe₂ with S on 1% of the Se sites (3.2×10²⁰ cm⁻³)", "series": ["Dopants on 1% of the Se sites of 2H-WSe₂ (3.2×10²⁰ cm⁻³)", "S on Se in 2H-WSe₂"], "host": {"name": "2H-WSe₂", "space_group": "P6_3/mmc", "conventional_vectors_ang": {"a": [3.3, 0.0, 0.0], "b": [-1.65, 2.858, 0.0], "c": [0.0, 0.0, 13.151]}, "about": "Its lattice was relaxed beforehand in our DFT code, with r²SCAN+rVV10. It's the bulk layered crystal, and not a monolayer. Where the cell has several layers, only one holds a dopant.", "conduction_edge_at": "0.54 of the way from Γ to K", "valence_edge_at": "Γ"}, "cell": {"about": "One neutral dopant in a periodic cell with the undoped lattice, so the dopants form an ordered array, all of them substitutional, with no pairs, clusters or compensating defects. It doesn't show whether so much can be dissolved, or how much of it would be active in a real sample. In particular, one neutral dopant can't form a negative DX centre by taking another's electron.", "formula": "W50Se99S", "nearest_dopants_apart_ang": 13.2, "vectors_ang": [[0.0, 0.0, 13.151], [16.5, 0.0, 0.0], [8.25, 14.29, 0.0]]}, "structure": {"method": "r²SCAN+rVV10 in VASP 6.6.1 (our patched build), on a k-mesh of 3×3×3, through Γ, with our own optimiser. PBEsol first relaxed 6 starts with no symmetry in a cell of 72 atoms: the dopant on its site, with its neighbours moved out or in, with a bond broken in either of two ways, and shaken. r²SCAN+rVV10 then relaxed the lowest few there, each with the symmetry that it nearly had, and the best once more with no symmetry and a bond stretched. The lowest, and up to three others that might be lower at this concentration, were then relaxed in this cell. A form with less symmetry is taken only if it's lower by about 0.03 eV. In r²SCAN+rVV10, a dopant whose valence differs from the replaced atom's began with a moment, and unless one is given lost it, or was lower without it. A hybrid's own relaxation, which wasn't run, might trap a carrier that this leaves free.", "site": "Se site, beside 3 W", "point_group": "3m", "keeps_the_site's_symmetry": true, "dopant's_move_ang": 0.17, "bonds_ang": ["W 2.411", "W 2.411", "W 2.411"], "the_replaced_atom's_bonds_ang": ["W 2.533", "W 2.533", "W 2.533"], "atoms_near_the_dopant_ang": ["S 0.000 0.000 0.000", "W -1.626 -0.939 1.512", "W 0.000 1.877 1.512", "W 1.626 -0.939 1.512", "Se 0.000 0.000 3.216", "Se 1.639 2.841 -0.166", "Se -1.641 -2.840 -0.166", "Se 3.280 -0.001 -0.166", "Se 1.641 -2.840 -0.166", "Se -3.280 -0.001 -0.166", "Se -1.639 2.841 -0.166", "Se -1.647 -0.951 -3.404", "Se 0.000 1.902 -3.404", "Se 1.647 -0.951 -3.404", "W 3.298 1.904 1.502", "W 0.000 -3.808 1.502", "W -3.297 1.904 1.502"]}, "lattice_strain": {"method": "r²SCAN+rVV10 in VASP 6.6.1 (our patched build): the doped cell's stress, less the undoped cell's and corrected for the plane waves' cutoff and the forces left on its atoms, over the host's stiffness. This is the strain that would free the cell, to first order, averaged over the dopant's orientations. It includes the free carriers' own effect. The bands below are at the undoped lattice, and the gap's further change is the undoped host's under this strain, in r²SCAN+rVV10.", "known_error": "Against measured lattices, for 17 dopants in Si, Ge, diamond, GaAs, GaSb and two oxides, the median error in the strain over the dopants' density was 0.25 Å³, or 9%, with every sign right, which passed our check. In those oxides, Nb's in SrTiO₃ was 1% too large, and Sn's in In₂O₃ 37% too small. It has no layered host.", "mean_linear_strain_percent": -0.037, "by_axis_percent": {"across c": -0.042, "along c": -0.026}, "linear_strain_over_the_dopants'_density_ang3": -1.14, "gap's_further_change_eV": -0.001}, "bands": {"method": "Each method is a self-consistent run in VASP 6.6.1 (our patched build) on the structure above, with a Gaussian smearing of 0.08 eV and no spin–orbit coupling. Our own script unfolds its orbitals by projecting them on the host's Bloch states. A doped cell's band edge is where most of the weight of the host's edge state has gone, so the dopant's own states may lie in the gap beyond it. Where the dopant splits degenerate states, an edge or valley is the mean of those that fold onto one k-point of the cell. Changes are from the same cell with no dopant, and an edge's own shift is against the mean potential at the cores of the host's atoms beyond the dopant's neighbours. A share on an atom is that of the weight within all the atoms' spheres. Carriers count as free where over half of their orbital (or 35%, if that gives a whole number of them) lies on the host's few states nearest the edge, or nearly all on its nearest dozen, and the edge itself holds some. Two filled orbitals that share one such state evenly count as one. The plane waves reach 330 eV, with the PAW files S_GW, Se_GW and W_sv. The array folds host states near the conduction edge onto each other, and the dopant's self-consistent potential mixes them. The scattering potential is the root-mean-square matrix element between those that first become nearly level, about 0.01 eV from the edge and 0.76 Å⁻¹ apart, times the cell's volume. Where a second band is nearly level at the same wavevector, the mean includes the element with it too, which may be zero by symmetry. In the Born approximation the rate of scattering between them goes as its square. It isn't a mobility, and says nothing of scattering between other states. It's left out where the dopant mixes them strongly with further levels.", "known_error": "For 11 isovalent dopants in tetrahedral hosts and In₂O₃, HSE06's change of gap, with the lattice free, always had the measured sign, and a median error of 0.02 eV, or 18% (15 to 34% in the meta-GGAs). It missed our check on the differences between one host's dopants. In our tests on F in ZnO and Al in Si, a cutoff of 620 eV with finer grids moved the meta-GGAs' change of gap, Fermi level and mass by at most 1%. For Al in 54 atoms of Si, a finer k-mesh moved HSE06's by 3%, 1% and under 1%. The array's shape matters. For 147 dopants in two shapes of cell, scaled to one concentration, r²SCAN's change of gap differed by a median of 0.012 eV (28% of it), and for one in ten by over 0.04 eV, or more than its own size.", "r²SCAN, a meta-GGA": {"k_mesh": "3×3×3, through Γ", "spin": "It was run without spin.", "outcome": "It gives no free carriers.", "undoped_gap_eV": 1.136, "gap_change_eV": 0.001, "conduction_edge": {"shift_eV": 0.004, "weight_kept_percent": 100, "on_the_dopant_percent": 0.2}, "valence_edge": {"shift_eV": 0.004, "weight_kept_percent": 100, "on_the_dopant_percent": 0.4}, "gap_between_the_cell's_filled_and_empty_bands_at_the_k_points_run_eV": 1.136, "next_valleys": [{"band": "conduction", "at": "0.25 of the way from K to H", "from_the_edge_when_undoped_eV": 0.255, "change_eV": -0.006}, {"band": "valence", "at": "K", "from_the_edge_when_undoped_eV": 0.225, "change_eV": 0.007}], "conduction_band_at_the_level_that_one_electron_for_each_dopant_would_reach": {"slope_over_the_undoped_band's": 0.99, "with_only_the_seven_nearest_put_down_to_the_array": 0.99, "with_the_array's_own_slowing": 0.99, "weight_kept_percent": 100, "on_the_dopant_percent": 0.3, "on_the_replaced_atom_when_undoped_percent": 0.3}}, "TASK, a meta-GGA made for band gaps": {"k_mesh": "3×3×3, through Γ", "spin": "It was run without spin.", "outcome": "It gives no free carriers.", "undoped_gap_eV": 1.395, "gap_change_eV": 0.001, "conduction_edge": {"shift_eV": 0.004, "weight_kept_percent": 100, "on_the_dopant_percent": 0.2}, "valence_edge": {"shift_eV": 0.004, "weight_kept_percent": 100, "on_the_dopant_percent": 0.4}, "gap_between_the_cell's_filled_and_empty_bands_at_the_k_points_run_eV": 1.396, "next_valleys": [{"band": "conduction", "at": "0.25 of the way from K to H", "from_the_edge_when_undoped_eV": 0.186, "change_eV": -0.006}, {"band": "valence", "at": "K", "from_the_edge_when_undoped_eV": 0.222, "change_eV": 0.007}], "conduction_band_at_the_level_that_one_electron_for_each_dopant_would_reach": {"slope_over_the_undoped_band's": 1.0, "with_only_the_seven_nearest_put_down_to_the_array": 1.0, "with_the_array's_own_slowing": 0.99, "weight_kept_percent": 99, "on_the_dopant_percent": 0.3, "on_the_replaced_atom_when_undoped_percent": 0.4}}, "LAK, a meta-GGA made for gaps and bonding": {"k_mesh": "3×3×3, through Γ", "spin": "It was run without spin.", "outcome": "It gives no free carriers.", "undoped_gap_eV": 1.201, "gap_change_eV": 0.0, "conduction_edge": {"shift_eV": 0.004, "weight_kept_percent": 100, "on_the_dopant_percent": 0.3}, "valence_edge": {"shift_eV": 0.004, "weight_kept_percent": 100, "on_the_dopant_percent": 0.3}, "gap_between_the_cell's_filled_and_empty_bands_at_the_k_points_run_eV": 1.201, "next_valleys": [{"band": "conduction", "at": "0.25 of the way from K to H", "from_the_edge_when_undoped_eV": 0.26, "change_eV": -0.006}, {"band": "valence", "at": "K", "from_the_edge_when_undoped_eV": 0.223, "change_eV": 0.007}], "conduction_band_at_the_level_that_one_electron_for_each_dopant_would_reach": {"slope_over_the_undoped_band's": 0.99, "with_only_the_seven_nearest_put_down_to_the_array": 0.99, "with_the_array's_own_slowing": 0.99, "weight_kept_percent": 100, "on_the_dopant_percent": 0.3, "on_the_replaced_atom_when_undoped_percent": 0.4}, "scattering_potential_for_electrons_eV_ang3": 2.0}, "no_result": {"HSE06": "It wasn't run in this cell."}, "agreement": "The methods agree on the number of free carriers. At the undoped lattice the gap changes by no more than 0.01 eV in r²SCAN, TASK and LAK."}, "run_times": ["PBEsol relaxation of a doped cell in VASP, 6 runs (72 atoms): 463 to 1,606 s each on 8 vCPUs (AMD EPYC, Intel Xeon).", "r²SCAN+rVV10 relaxation of a doped cell in VASP, 3 runs (72 to 150 atoms): 965 to 3,846 s each on 32 vCPUs (AMD EPYC, Intel Xeon).", "r²SCAN bands of the doped cell in VASP (150 atoms): 4,666 s on 32 vCPUs (AMD EPYC).", "r²SCAN bands of the undoped cell in VASP (150 atoms): 2,673 s on 32 vCPUs (Intel Xeon).", "TASK bands of the doped cell in VASP (150 atoms): 4,478 s on 32 vCPUs (AMD EPYC).", "TASK bands of the undoped cell in VASP (150 atoms): 2,021 s on 32 vCPUs (Intel Xeon).", "LAK bands of the doped cell in VASP (150 atoms): 3,442 s on 32 vCPUs (Intel Xeon).", "LAK bands of the undoped cell in VASP (150 atoms): 2,473 s on 32 vCPUs (AMD EPYC).", "r²SCAN+rVV10 stress of the doped cell in VASP (150 atoms): 3,501 s on 32 vCPUs (AMD EPYC).", "r²SCAN+rVV10 stress of the undoped cell in VASP (150 atoms): 2,980 s on 32 vCPUs (AMD EPYC)."]}